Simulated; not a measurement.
{"formula": "NaPdIO6", "space_group": "P-31c", "property": "band gap", "method": {"name": "HSE06, without phonons or spin–orbit coupling, but for the values that name the coupling", "program": "dft", "known_error": "We have no test on such crystals, and in our tests on nine compounds of Pd, Pt or Ir without moments, none an oxide, fluoride or chloride, HSE06 missed the measured gap by 0.3 eV on average, either way."}, "notes": ["If this gap lies between the filled and the empty d levels of Pd, excitations within that shell can absorb light far below it.", "HSE06's band edges were sought on its k-mesh, at points where the ground state's bands lie at or near their edges, and where its own levels pointed to a narrower gap. So a place that symmetry doesn't fix is usually taken from those bands, and is only rough.", "The change that spin–orbit coupling makes to the gap is from HSE06 made self-consistent with it.", "Coordinates of k are in the reciprocal axes of the conventional cell."], "values": {"band_gap_eV": 3.45, "gap_type": "direct", "valence_top_at": "near k = (0.59, −0.29, 0.41)", "conduction_bottom_at": "near k = (0.59, −0.29, 0.41)", "least_direct_gap_eV": 3.45, "band_gap_with_spin_orbit_eV": 3.43, "least_direct_gap_with_spin_orbit_eV": 3.43}, "structure": {"cell": {"a": 5.13, "c": 10.242}, "sites": [["Na", "2b", 0, 0, 0], ["Pd", "2c", "1/3", "2/3", 0.25], ["I", "2d", "2/3", "1/3", 0.25], ["O", "12i", 0.015, 0.3743, 0.646]], "relaxed_in": "r²SCAN", "starting_structure": "a calculated one from the Alexandria database"}, "ground_state": {"method": "r²SCAN", "program": "dft", "energy_above_hull_meV_per_atom": 0, "band_gap_eV": 2.14, "band_gap_with_spin_orbit_eV": 2.13, "magnetic_order": "none"}, "notes_on_the_results": {"notes": ["The conduction bands are as low at a point near k = (0.33, 0.29, 0.25), to within 0.01 eV."]}, "run_times": {"this_property": ["HSE06 single point with band energies, 2 runs (18 atoms): 13 s (32 k-points, bands at 4 k-points) and 40 s (48 k-points, bands at 5 k-points) on 16 vCPUs.", "HSE06+SOC single point with band energies (18 atoms, 32 k-points, bands at 4 k-points): 4.0 min on 32 vCPUs (Intel Xeon).", "Together these used 2.4 vCPU-hours."]}}